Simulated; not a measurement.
{"formula": "CaLa2S4", "space_group": "I-42d", "property": "lattice thermal conductivity", "of": {"temperature_K": 600}, "method": {"name": "the phonons' Boltzmann equation with three-phonon, four-phonon and isotope scattering, and wave-like tunnelling between branches, on forces from r²SCAN", "program": "The DFT code, phono3py 4.13 and FourPhonon 1.3, with our own scripts for the force constants", "known_error": "In our test of r²SCAN near 300 K on 7 crystals with such strongly damped phonons, it was typically a factor of 1.4 from the measured value, and mostly too low."}, "notes": ["The crystal is taken as perfectly ordered, and any mixing of its elements on one kind of site, as in a solid solution, would usually lower the conductivity, and greatly if their masses differ widely.", "The conductivity is a mean over directions, for the perfect lattice as it is at 0 K, whether or not that survives to this temperature.", "The force constants were fitted to the forces in 100 randomly displaced supercells, with Born charges found by perturbation theory with r²SCAN.", "The strongest bonds set the cubic forces' share, which says little of a loosely held atom.", "The carriers' medians are weighted by the heat that each mode carries, and that of the free path needn't be the product of the other two. These medians follow whichever modes still carry the heat, so more scattering can raise them.", "Branches are counted from the lowest at each wavevector.", "The phonons' mesh has 686 wavevectors, and a listed mode's share of the heat is that of all its equivalent wavevectors together. The modes nearest Γ also stand for the longer waves that the mesh misses, so their shares, and those of the lowest frequencies, depend on the mesh.", "Tunnelling between branches is in the conductivity, and is left out of the shares of the heat and of the medians.", "Wavevectors q are in the reciprocal axes of the conventional cell.", "The remaining notes are on the crystal's structure and ground state.", "The gap in r²SCAN is typically 20 to 30% too narrow, by our tests."], "caution": "Some of these results are doubtful; see the notes after them.", "structure": {"cell": {"a": 8.686, "c": 8.749}, "sites": [["Ca", "4a", 0, 0, 0], ["La", "8d", 0.3689, 0.25, 0.125], ["S", "16e", 0.0721, 0.181, 0.3041]], "relaxed_in": "r²SCAN", "starting_structure": "a calculated one from the Materials Project"}, "values": {"conductivity_W_per_m_K": 0.95, "conductivity_by_axis_W_per_m_K": {"a": 0.98, "b": 0.98, "c": 0.9}, "isotopically_pure_conductivity_W_per_m_K": 0.96, "conductivity_in_100_nm_grains_W_per_m_K": 0.85, "conductivity_by_axis_within_one_100_nm_grain_W_per_m_K": {"a": 0.88, "b": 0.88, "c": 0.8}, "frequency_below_which_heat_is_carried_in_100_nm_grains_cm-1": {"50%": 47, "90%": 153}, "percent_of_heat_by_the_lowest_three_branches_in_100_nm_grains": 74, "lattice_thermal_diffusivity_mm2_per_s": 0.55, "isochoric_heat_capacity_MJ_per_m3_K": 1.73, "heat_carriers": {"median_free_path_nm": 9.1, "median_speed_km_per_s": 2.5, "median_lifetime_ps": 3.4, "percent_of_heat_capacity_that_carries_half_the_heat": 0.68}, "frequency_below_which_heat_is_carried_cm-1": {"50%": 43, "90%": 133}, "percent_of_heat_by_frequency_cm-1": {"0 to 20": 16, "20 to 40": 32, "40 to 60": 22, "60 to 80": 10, "80 to 100": 5, "100 to 120": 4, "120 to 140": 2, "140 to 160": 2, "160 to 180": 2, "180 to 200": 1, "over 200": 4}, "percent_of_heat_by_branch": {"1": 29, "2": 26, "3": 23, "4": 1, "5": 1, "6": 1, "7 to 42": 19}, "modes_that_carry_the_most_heat": [{"branch": 3, "at": "q = (1/7, 0, 0)", "equivalent_wavevectors": 4, "frequency_cm-1": 30, "speed_km_per_s": 5.3, "lifetime_ps": 7.8, "percent_of_heat": 4.5}, {"branch": 3, "at": "q = (1/7, 0, 1/7)", "equivalent_wavevectors": 8, "frequency_cm-1": 38, "speed_km_per_s": 4.8, "lifetime_ps": 4.8, "percent_of_heat": 4.0}, {"branch": 2, "at": "q = (1/7, 0, 0)", "equivalent_wavevectors": 4, "frequency_cm-1": 14, "speed_km_per_s": 2.5, "lifetime_ps": 28, "percent_of_heat": 3.9}, {"branch": 1, "at": "q = (1/7, 0, 1/7)", "equivalent_wavevectors": 8, "frequency_cm-1": 20, "speed_km_per_s": 2.5, "lifetime_ps": 15, "percent_of_heat": 3.3}, {"branch": 1, "at": "q = (1/7, 0, 0)", "equivalent_wavevectors": 4, "frequency_cm-1": 13, "speed_km_per_s": 2.5, "lifetime_ps": 21, "percent_of_heat": 2.7}, {"branch": 3, "at": "q = (1/7, 1/7, 1/7)", "equivalent_wavevectors": 8, "frequency_cm-1": 45, "speed_km_per_s": 4.6, "lifetime_ps": 4.0, "percent_of_heat": 2.7}, {"branch": 3, "at": "q = (1/7, 1/7, 0)", "equivalent_wavevectors": 4, "frequency_cm-1": 38, "speed_km_per_s": 4.7, "lifetime_ps": 5.9, "percent_of_heat": 2.3}, {"branch": 2, "at": "q = (1/7, 0, 1/7)", "equivalent_wavevectors": 8, "frequency_cm-1": 24, "speed_km_per_s": 3.0, "lifetime_ps": 7.2, "percent_of_heat": 2.2}], "heat_capacity_weighted_anharmonic_linewidth_percent_of_frequency": 5.8, "cubic_forces_at_classical_thermal_displacements_percent_of_harmonic": 22, "four_phonon_percent_of_heat_carrying_phonons_scattering": 15, "tunnelling_percent_of_conductivity": 32}, "ground_state": {"method": "r²SCAN", "program": "dft", "energy_above_hull_meV_per_atom": 14, "magnetic_order": "none"}, "notes_on_the_results": {"notes": ["The conductivity would be 13% higher without four-phonon scattering, and unchanged in the relaxation-time approximation.", "Our own correction for the longest sound waves, which phono3py's mesh samples poorly, gives 10% of the conductivity.", "The grains' walls are taken to scatter every phonon. The conductivity in grains includes 0.31 W/(m K) of tunnelling, which was calculated again with the walls' scattering added to the modes' widths. The values by axis within one grain include tunnelling.", "Tunnelling isn't calculated again for the mean values without four-phonon scattering and with one isotope of each element, but is held at 0.31 W/(m K).", "By the fitted force constants, the lowest optical mode at Γ is 81 cm⁻¹, with 61% of its kinetic energy on La and 33% on Ca; and the lowest mode of the waves that double the cell, at q = (1/2, 0, 1/2), is 58 cm⁻¹, moving the atoms mostly perpendicular to c, with 79% of its kinetic energy on La and 18% on S. A mode can be low because its atoms are heavy, so these shares needn't show which atom is held most loosely.", "At 600 K its phonons are strongly damped. Heat then also shifts their frequencies, which is left out, and can change the value by a third or more.", "A separate calculation of its harmonic spectrum, by frozen waves, found no imaginary mode at its own wavevectors."]}, "run_times": {"this_property": ["Drawing of randomly displaced supercells: 2 s on 4 vCPUs (AMD EPYC).", "r²SCAN single point, 104 runs: from 10 s (42 atoms, 9 k-points) to 35 s (70 atoms, 12 k-points) on 16 vCPUs (AMD EPYC), summing to 31 min.", "r²SCAN DFPT permittivity and Born charges with their ground state (14 atoms, 45 k-points, further k-points of its own for the field's response): 39 s on 4 vCPUs (Intel Xeon 6975P-C).", "phono3py and FourPhonon, phonon Boltzmann transport with three-phonon scattering and randomly sampled four-phonon processes, after a fit of force constants to given forces (14 atoms, 686 three-phonon q-points): 4.7 min on 16 vCPUs (AMD EPYC).", "Together these used 9.6 vCPU-hours."]}}